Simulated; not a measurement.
{"formula": "Sr6Au(CN2)2N3", "space_group": "P2_12_12", "property": "electric field gradients and quadrupole couplings", "method": {"name": "r²SCAN", "program": "dft", "known_error": "These runs use's own PAW data, which differ from the ground state's."}, "notes": ["The gradients are for atoms at rest. Vzz is the tensor's principal value of largest size. A coupling is the size of eQVzz/h, for the isotope's tabulated quadrupole moment Q (Stone, IAEA, INDC(NDS)-0833, 2021). A site's number counts its element's sites in the structure's order.", "Spin–orbit coupling is left out, which can move the gradients at and beside Au. In our tests it moved some heavy elements' by next to nothing, and Bi's in Bi₂Se₃ by over half.", "The remaining notes are on the crystal's structure and ground state.", "The gap in r²SCAN is typically 20 to 30% too narrow, by our tests."], "caution": "Some of these results are doubtful; see the notes after them.", "structure": {"cell": {"a": 10.068, "b": 14.694, "c": 3.837}, "sites": [["Sr", "4c", 0.0675, 0.3897, 0.4634], ["Sr", "4c", 0.1094, 0.8296, 0.984], ["Sr", "4c", 0.2414, 0.5523, 0.9587], ["Au", "2a", 0, 0, 0.5144], ["C", "4c", 0.2216, 0.2136, 0.661], ["N", "2b", 0, 0.5, 0.9547], ["N", "4c", 0.1253, 0.2377, 0.8349], ["N", "4c", 0.1746, 0.6899, 0.4848], ["N", "4c", 0.1874, 0.9375, 0.5153]], "relaxed_in": "r²SCAN", "starting_structure": "a guess, made by putting other elements into another crystal's structure, and relaxing or resizing it with learned potentials"}, "values": {"sites": {"Sr1": {"Vzz_1e21_V_per_m2": 4.94, "asymmetry": 0.54, "isotope": "87Sr", "quadrupole_coupling_size_MHz": 36.4, "highest_NQR_line_MHz": 5.92}, "Sr2": {"Vzz_1e21_V_per_m2": 8.46, "asymmetry": 0.14, "isotope": "87Sr", "quadrupole_coupling_size_MHz": 62.4, "highest_NQR_line_MHz": 10.4}, "Sr3": {"Vzz_1e21_V_per_m2": 3.26, "asymmetry": 0.66, "isotope": "87Sr", "quadrupole_coupling_size_MHz": 24.1, "highest_NQR_line_MHz": 3.87}, "Au": {"Vzz_1e21_V_per_m2": -69.4, "asymmetry": 0.01, "Vzz_axis": "towards a neighbouring N", "isotope": "197Au", "quadrupole_coupling_size_MHz": 918, "highest_NQR_line_MHz": 459}, "C": {"Vzz_1e21_V_per_m2": -4.43, "asymmetry": 0.03}, "N1": {"Vzz_1e21_V_per_m2": 0.86, "asymmetry": 0.11, "isotope": "14N", "quadrupole_coupling_size_MHz": 0.427, "highest_NQR_line_MHz": 0.332}, "N2": {"Vzz_1e21_V_per_m2": -0.89, "asymmetry": 0.99, "isotope": "14N", "quadrupole_coupling_size_MHz": 0.439, "highest_NQR_line_MHz": 0.438}, "N3": {"Vzz_1e21_V_per_m2": 1.01, "asymmetry": 0.63, "isotope": "14N", "quadrupole_coupling_size_MHz": 0.5, "highest_NQR_line_MHz": 0.454}, "N4": {"Vzz_1e21_V_per_m2": 5.1, "asymmetry": 0.46, "isotope": "14N", "quadrupole_coupling_size_MHz": 2.52, "highest_NQR_line_MHz": 2.18}}}, "ground_state": {"method": "r²SCAN", "program": "dft", "energy_above_hull_meV_per_atom": 0, "magnetic_order": "none"}, "notes_on_the_results": {"notes": ["Among the atoms of Au, Vzz lies along 2 different directions.", "By Löwdin's projections in the DFT code, Au's d orbitals hold 9.47 electrons, and dxy + dx²−y² − (dxz + dyz)/2 − dz² is +0.32, with z along the axis of Vzz. These counts move charge from anions to cations, so they compare only between sites with like neighbours, and to about 0.03 electron. A positive imbalance makes Vzz more positive, but uneven p orbitals, which aren't counted, often outweigh it.", "The gradient at Au is less sure than the known error says. Those of linear gold(I) were 11 to 38% too small, and those of square-planar gold(III) up to 1.9 mm/s off, most of all where the measured one is near zero.", "Where the asymmetry is near 1, Vzz's sign and axis say little."]}, "run_times": {"this_property": ["r²SCAN single point with electric field gradients (32 atoms, 72 k-points): 1.7 min on 4 vCPUs (Intel Xeon).", "r²SCAN single point (32 atoms, 72 k-points): 35 s on 16 vCPUs (AMD EPYC).", "Together these used 16 vCPU-minutes."]}}